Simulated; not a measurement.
{"formula": "TaRu2Pd", "space_group": "P4/mmm", "property": "orbital make-up of the electronic states", "method": {"name": "r²SCAN, with Löwdin's projections of the states", "program": "our DFT code", "known_error": "In our tests on 61 crystals, our DFT code and VASP agreed within 0.05 eV on a centre and 1 point on a share nine times in ten, but another choice of orbitals often changes a share by 10 to 60% of itself, and typically moves a centre by 0.1 eV, or by 0.3 for an early metal's d and 0.7 for a metal's p."}, "notes": ["Our DFT code projects the states on free atoms' orbitals, made orthogonal by Löwdin's method, and our own script averages over energy, so counts and shares are approximate.", "A shell's centre is the mean energy of the middle 80% of its filled states, over all its element's atoms, and its marks are the means around their 10% and 90% points. Its count includes its share of the bonds, so a formally empty shell has one too.", "Energies are from the Fermi level, and states are counted down to −12 eV, or −17 for Ta 5d. A shell may have gaps between its marks, so its centre is a mean and needn't be a level. Weight in a distant band can pull a mark far out, and the centre too.", "Densities of states are of both spins, and are converged to about 5%, except beside narrow peaks and in dips. Those at the Fermi level are averaged over about 0.1 eV, so beside a steep edge they take in its tail.", "The rest of the states lies in shells that aren't named, such as most elements' outer s, or in no orbital, as between the atoms. Most metals' empty p shells aren't projected on, so their neighbours' counts and shares take in part of that weight.", "These states are calculated without spin–orbit coupling, which would split Ta 5d."], "values": {"filled_shells": {"Ta 5d": {"electrons_per_atom": 3.8, "centre_eV": -2.99, "lower_mark_eV": -5.4, "upper_mark_eV": -0.8}, "Ru 4d": {"electrons_per_atom": 7.3, "centre_eV": -2.54, "lower_mark_eV": -5.1, "upper_mark_eV": -0.6}, "Pd 4d": {"electrons_per_atom": 9.0, "centre_eV": -4.0, "lower_mark_eV": -5.5, "upper_mark_eV": -1.6}}, "states_at_the_fermi_level_per_eV_per_atom": 0.7, "mean_states_per_eV_per_atom_in_ranges_from_the_fermi_level": {"−1.5 to 0 eV": 1.1, "−0.3 to 0 eV": 0.91, "0 to 0.3 eV": 0.54, "0 to 1.5 eV": 0.5}, "shares_at_the_fermi_level_percent": {"Ru 4d": 67, "Ta 5d": 12, "Pd 4d": 7, "the rest": 14}, "states_at_the_fermi_level_per_eV_per_atom_of_its_element": {"Ta 5d": 0.33, "Ru 4d": 0.93, "Pd 4d": 0.2}}, "structure": {"cell": {"a": 3.916, "c": 3.819}, "sites": [["Ta", "1a", 0, 0, 0], ["Ru", "2e", 0, 0.5, 0.5], ["Pd", "1c", 0.5, 0.5, 0]], "relaxed_in": "r²SCAN", "starting_structure": "a calculated one from the Alexandria database"}, "ground_state": {"method": "r²SCAN", "program": "our DFT code", "energy_above_hull_meV_per_atom": 51, "magnetic_order": "none"}, "notes_on_the_results": {"notes": ["Within 1.5 eV of the Fermi level the density of states, per eV and atom and averaged over about 0.1 eV, is highest (1.49) at −1.45 eV. Within 1.5 eV of the Fermi level it is lowest (0.17) at +1.30 eV."]}, "run_times": {"this_property": ["Our DFT code, r²SCAN single point with density of states (4 atoms, 9×9×9 k-mesh, 17×17×17 k-mesh for the density of states): 25 s on 4 vCPUs (Intel Xeon)."]}}